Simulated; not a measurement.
{"formula": "Cu9(PO4)8", "space_group": "P-1", "property": "magnetic ground state among collinear orders", "method": {"name": "r²SCAN", "program": "dft", "known_error": "On oxides and halides that come out as metals without a U in our tests, it told rightly whether a magnet has a net moment or is an antiferromagnet in 25 of 44, and gave moments to 32 of 38 that have no magnetic order. Its competing phases and elements may have used any of our builds. Put on one zero, their energies agreed within 0.13 meV per atom in nine of ten, but about one magnetic run in fifty ended in another state."}, "notes": ["The moments are spins alone, and a site's is that within a sphere whose radius is about 0.4 of its atom's shortest bond.", "A label such as Cu1 counts that element's sites, in the structure's order.", "The polarisation is averaged over about 0.1 eV.", "Without a U, r²SCAN can turn an insulating oxide or halide with moments into a metal.", "r²SCAN can give a metal moments that are too large, or that the real one lacks, and can choose the wrong order."], "caution": "Some of these results are doubtful; see the notes after them.", "values": {"magnetic_order": "ferromagnetic", "kind_of_order_is_decided_in_this_method": false, "net_moment_μB_per_formula_unit": 3.0, "magnetisation_T": 0.06, "site_moments_μB": {"Cu1": 0.65, "Cu3": 0.67, "Cu4": 0.3, "Cu5": 0.17, "Cu6": 0.03, "O4": 0.05, "O7": 0.04, "O12": 0.05, "O14": 0.05}, "spin_polarisation_at_fermi_level_percent": 100, "whole_band_gap_of_the_insulating_spin_eV": 0.79, "list_of_orders": [{"order": "spins opposed in all of the Cu3–Cu4 pairs at 3.22 Å, none of the Cu1–Cu4 pairs at 4.27 Å and none of the Cu4–Cu4 pairs at 4.96 Å", "energy_meV_per_magnetic_atom": -0.1}, {"order": "parallel spins", "energy_meV_per_magnetic_atom": 0}, {"order": "spins opposed in all of the Cu3–Cu4 pairs at 3.22 Å, none of the Cu1–Cu4 pairs at 4.27 Å and all of the Cu4–Cu4 pairs at 4.96 Å", "energy_meV_per_magnetic_atom": 5.6}]}, "structure": {"cell": {"a": 8.651, "b": 8.768, "c": 9, "alpha": 111.75, "beta": 99.01, "gamma": 106.17}, "sites": [["Cu", "1a", 0, 0, 0], ["Cu", "1e", 0.5, 0.5, 0], ["Cu", "1f", 0.5, 0, 0.5], ["Cu", "2i", 0.1506, 0.8154, 0.5567], ["Cu", "2i", 0.2159, 0.3858, 0.4391], ["Cu", "2i", 0.2861, 0.7754, 0.0683], ["P", "2i", 0.0946, 0.566, 0.7135], ["P", "2i", 0.1489, 0.9285, 0.2704], ["P", "2i", 0.3403, 0.1225, 0.8975], ["P", "2i", 0.4679, 0.6166, 0.3508], ["O", "2i", 0.0563, 0.3782, 0.5643], ["O", "2i", 0.0741, 0.4134, 0.2796], ["O", "2i", 0.0814, 0.7495, 0.1109], ["O", "2i", 0.095, 0.0663, 0.2352], ["O", "2i", 0.102, 0.9223, 0.4226], ["O", "2i", 0.1872, 0.5674, 0.8727], ["O", "2i", 0.2161, 0.0138, 0.9566], ["O", "2i", 0.2147, 0.7004, 0.674], ["O", "2i", 0.3169, 0.028, 0.7063], ["O", "2i", 0.3152, 0.3004, 0.9366], ["O", "2i", 0.3405, 0.3366, 0.5881], ["O", "2i", 0.3429, 0.9622, 0.2865], ["O", "2i", 0.3814, 0.4333, 0.3423], ["O", "2i", 0.4063, 0.7572, 0.4541], ["O", "2i", 0.4295, 0.6137, 0.1752], ["O", "2i", 0.4782, 0.8388, 0.0083]], "relaxed_in": "r²SCAN", "starting_structure": "a calculated one from the Materials Project"}, "ground_state": {"method": "r²SCAN", "program": "dft", "energy_above_hull_meV_per_atom": 87}, "notes_on_the_results": {"notes": ["By their coarse meshes of k-points, the list's energies can be several meV off.", "The magnetic order is undecided, since the lowest states are too close to rank with confidence. One of them has a net moment of 1.0 μB per formula unit, and the values are for another.", "No state is clearly lower than this one, of those found from 18 collinear starts. The list's distances and energies, per magnetic atom, are from rougher runs with fewer k-points, on the structure relaxed from parallel spins. With the full k-points, and relaxed only where that promised a gain, the best other state lies 0.1 meV per magnetic atom lower. That is so slight that parallel spins are shown by convention. The list leaves out further states, from +6.5 up. The atoms that count as magnetic here are 2/9 of the Cu.", "It is a half-metal, with its gap in the minority spin."]}}